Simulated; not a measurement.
{"formula": "Sc5Rh4Pd", "space_group": "P4/mmm", "property": "optical response and colour of a metal", "method": {"name": "r²SCAN", "program": "dft", "known_error": "In our tests on 21 metals, its reflectance near 633 nm missed the measured one by 4 percentage points in the median, but by 19 to 28 in copper, TiN and AuAl₂, and in an earlier test by 38 in VN."}, "notes": ["The spectrum is that of independent particles, without local fields or spin–orbit coupling. The free electrons' damping isn't calculated, but taken as 0.1 eV. The transitions between bands are smeared by 0.1 eV, and their lifetimes, which would smooth peaks and dips, are left out.", "A reflectance is a flat surface's at normal incidence, and the colour is that of its mirror reflection in daylight. They and ε are means over polarisations. The film is free-standing and has that mean ε, and the sunlight is AM1.5G. The sphere is far smaller than the wavelength, and a value for a range is a mean over photon energy. The dip is the lowest clear local minimum from 390 to 750 nm, and its place is only rough.", "The lowest plasmon is taken as the first energy at which ε₁ rises through zero with an ε₂ under 2, or under 5 if that zero is sharp. The strongest peak of energy loss can lie far higher. Over 8 eV ε₁ often grazes zero, so the plasmon can be many eV wide, and another zero could have counted. Its energy hasn't been tested against measurement."], "values": {"unscreened_plasma_energy_of_free_electrons_eV": 4.54, "least_unscreened_plasma_energy_over_polarisations_eV": 3.83, "polarisation_of_plasmon_and_onset": "along c", "lowest_plasmon_eV": 10.83, "interband_onset_eV": null, "reflectance_percent": {"450 nm": 28, "550 nm": 45, "633 nm": 57, "650 nm": 58}, "permittivity_at_633_nm": {"ε1": -5.5, "ε2": 10}, "dip_in_reflectance": {"wavelength_nm": 440, "reflectance_percent": 27}, "interband_ε2": {"0.5 eV": 84, "0.75 eV": 46, "1 eV": 25, "1.25 eV": 19, "1.5 eV": 14, "2 eV": 9.3, "3 eV": 6.4, "5 eV": 13}, "plasmonic_quality_−ε1/ε2_at_633_nm": 0.55, "colour_CIELAB": {"L*": 73, "a*": 7, "b*": 21, "C*": 23}, "sunlight_absorbed_by_an_opaque_piece_percent": 40, "daylight_through_a_10_nm_film_percent": 48, "width_of_hyperbolic_range_eV": 0.0, "absorption_of_a_small_sphere_in_water_um2_per_um3": {"400 to 700 nm": 24, "700 to 1350 nm": 6.2}, "mean_interband_ε2_from_800_to_2500_nm": 33}, "structure": {"cell": {"a": 3.212, "c": 16.289}, "sites": [["Sc", "1a", 0, 0, 0], ["Sc", "2g", 0, 0, 0.198], ["Sc", "2g", 0, 0, 0.3961], ["Rh", "2h", 0.5, 0.5, 0.0993], ["Rh", "2h", 0.5, 0.5, 0.2985], ["Pd", "1d", 0.5, 0.5, 0.5]], "relaxed_in": "r²SCAN", "starting_structure": "a calculated one from the Open Quantum Materials Database"}, "ground_state": {"method": "r²SCAN", "program": "dft", "energy_above_hull_meV_per_atom": 6, "magnetic_order": "none"}, "notes_on_the_results": {"notes": ["The free electrons' plasma energy is 4.54 eV (3.8 across c and 5.7 along c). The plasmon is given for light polarised along c, where the crystal conducts best. That polarisation's ε₁ first rises through zero at 2.42 eV, but with an ε₂ of 4.8 that is too damped to count as a plasmon. With such a loss a zero counts only if its width is under a fifth of its energy, and this one's width is 0.58 eV. The lowest zero that is sharp, or has little loss, is the plasmon at 10.83 eV.", "Up to 8 eV, the mean ε₂ of the transitions between bands has a local peak of 22 at 4.4 eV. For light polarised along c, the ε₂ of the transitions between bands is already over 1 at 0.3 eV, the lowest energy that is looked at, so no onset is given. A clear window, in which it stays under 1 just above the plasmon, is looked for only where the plasmon lies under 5 eV.", "Between 0.5 and 5 eV, a small sphere of it in water absorbs with its most prominent peak at 2.32 eV, where its cross-section for each volume is 35 μm² per μm³ and ε is −1.7 + 5.4i for the polarisation that absorbs most. The sphere's plasmon needs ε₁ near −3.5 and a small ε₂."]}, "run_times": {"this_property": ["r²SCAN single point with independent-particle optics (10 atoms, 392 k-points, 174 bands, k·p interpolation between the k-points): 3.1 min on 4 vCPUs (AMD EPYC)."]}}